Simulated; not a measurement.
{"formula": "CeB6", "space_group": "Pm-3m", "property": "sound speeds, the Debye temperature, and rough estimates of the thermal conductivity", "method": {"name": "Christoffel's equation for sound, starting from the crystal as relaxed in rVV10", "program": "VASP 6.6.1", "run_in": "rVV10", "by_quantity": ["Debye temperature, longitudinal speed of sound, transverse speed of sound: rVV10, from the elastic constants"], "in_general": "The elastic constants, from strained cells in the ground state's own method, give the speeds and the Debye temperature. Cahill's model gives the conductivity of a glass, and Slack's formula a rough one for the crystal, with no scattering calculated and the anharmonicity guessed from Poisson's ratio. In our test on 51 measured crystals, with r²SCAN's elastic constants, Slack's was typically off by a factor of 2.6, either way. The ground state's own program gives the stresses. Our own scripts fit the elastic constants to them, and apply the published formulas."}, "structure": {"cell": {"a": 4.122}, "sites": [["Ce", "1a", 0, 0, 0], ["B", "6f", 0.1986, 0.5, 0.5]], "relaxed_in": "rVV10", "starting_structure": "a measured one from the Crystallography Open Database"}, "values": {"longitudinal_sound_speed_of_a_polycrystal_in_km/s": 8.28, "shear_sound_speed_of_a_polycrystal_in_km/s": 4.93, "Debye_mean_of_the_sound_speeds_in_km/s": 5.26, "highest_sound_speed_in_any_direction_in_km/s": 9.95, "lowest_sound_speed_in_any_direction_in_km/s": 3.88, "acoustic_impedance_of_a_polycrystal_in_MRayl": 40.2, "Debye_temperature_from_the_elastic_constants_in_K": 727, "least_lattice_thermal_conductivity_at_300_K_by_Cahill's_model_in_W/(m_K)": 1.56, "lattice_thermal_conductivity_at_300_K_by_Slack's_formula_in_W/(m_K)": null}, "notes_on_the_results": {"notes": ["Sound, from the elastic constants by VASP's rVV10: in a polycrystal 8.28 km/s lengthwise and 4.93 in shear, from a bulk modulus of 175 GPa, a shear modulus of 118 GPa and a density of 4.86 g/cm³. Its acoustic impedance is 40.2 MRayl.", "The three waves' speeds in km/s are 9.95, 3.88 and 3.88 along a. Over all directions they range from 3.88 to 9.95.", "Debye temperature: 727 K, from a mean speed of 5.26 km/s, which is over the single crystal's directions and weights the slowest waves most.", "Cahill's model gives 1.56 W/(m K) at 300 K for the conductivity that its lattice would have as a glass, which is roughly the least that it could have.", "In rVV10 it is a metal, whose electrons carry and scatter heat, so Slack's estimate is left out."]}, "run_times": {"this_calculation": ["The learned potential PET-OMat, finite-difference Hessian to precondition DFT's relaxation, 2 runs (7 atoms): 9 to 10 s each on 4 vCPUs (AMD EPYC).", "VASP, rVV10 relaxation in a fixed cell for the elastic constants, 2 runs (7 atoms, 17×17×17 k-mesh, 3 steps): 5.4 to 5.5 min each on 16 vCPUs.", "Together these used 2.9 vCPU-hours."]}}